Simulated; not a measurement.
{"formula": "ZrO2", "space_group": "P4_2/nmc", "property": "point defect", "of": {"defect": "interstitial Cl"}, "method": {"name": "r²SCAN supercell at one k-point, searched from several starting structures in PBEsol, corrected for its size, and set against HSE06's band edges", "program": "VASP 6.6.1, with our DFT code for the band edges and the permittivity, and pydefect 0.10.1 for the correction", "known_error": "This sort of defect wasn't checked systematically, but donors' levels deeper than 0.1 eV were 0.4 eV from measured ones on average, and anion vacancies' 0.6 eV; formation energies were 0.5 eV off for Schottky and Frenkel pairs, nearly all in halides, and a like calculation of neutral oxygen vacancies was 0.8 eV off."}, "notes": ["Charges from +7 to −1 were calculated, in a supercell of 60 atoms whose images lie 9.6 Å apart. There, at one mean-value k-point, away from Γ, VASP relaxed 30 defect structures with PBEsol, and then, with r²SCAN, the best at each charge that the defect held. A relaxation stops, often at its first step in the second functional, once it is predicted to gain under 4 meV more in the first or 8 meV in the second, and that gain is counted. One that runs out of steps may have up to 50 meV left. The size correction (after Kumagai and Oba) uses a static permittivity of 18 to 75 by axis.", "Each charge's spin was chosen at a k-point that splits degenerate levels, and in PBEsol unless another came close there, so a higher one may be the true one. Only its likeliest places were calculated, so a lower one may have been missed. Only the nearest neighbours are listed, so longer bonds may be left out.", "The remaining notes are on the crystal's structure and ground state.", "The gap in r²SCAN is typically 20 to 30% too narrow, by our tests."], "caution": "Some of these results are doubtful; see the notes after them.", "values": {"stable_charges": null, "transition_levels": null, "formation_energy_with_fermi_level_at_valence_band_top_eV": null, "formation_energy_with_fermi_level_in_mid_gap_eV": null}, "structure": {"origin_choice": 2, "cell": {"a": 3.601, "c": 5.228}, "sites": [["Zr", "2a", 0.75, 0.25, 0.75], ["O", "4d", 0.25, 0.25, 0.0532]], "relaxed_in": "r²SCAN", "starting_structure": "a calculated one from the Materials Project"}, "ground_state": {"method": "r²SCAN", "program": "our DFT code", "energy_above_hull_meV_per_atom": 27, "magnetic_order": "none"}, "notes_on_the_results": {"notes": ["The band edges are HSE06's, by our DFT code, 5.7 eV apart. Aligned by the mean electrostatic potential, HSE06's valence-band top lies 0.73 eV below r²SCAN's, and its conduction-band bottom 0.39 eV above r²SCAN's, whose gap is 4.59 eV with the supercell's settings. Unless it is said below, a deep level stays put while those edges move, so its depth changes by that edge's shift.", "The defect's levels aren't settled, since at a charge of +5 and +4 the whole cell rearranged. Started from the same rearrangement, the perfect supercell gains nothing that matters in PBEsol, so the rearrangement is the defect's own, and reaches too far for this cell.", "The study goes on without counting those runs of the defect, so none of the numbers below is settled. As the Fermi level rises through the gap, the defect's charge goes from +7 to +1, then −1. (+7/+1) lies 1.20 eV above the valence-band top and 4.50 eV below the conduction-band bottom. It takes more than one electron at once (negative U), and there the charge +6 lies 0.54 eV higher, +5 lies 0.65 eV higher, +4 lies 0.83 eV higher, +3 lies 0.13 eV higher and +2 lies 0.33 eV higher. (+1/−1) lies 2.48 eV above the valence-band top and 3.22 eV below the conduction-band bottom. It takes more than one electron at once (negative U), and there the charge 0 lies 0.28 eV higher. A missing state could only deepen the acceptor level.", "At a charge of −1, it has 8 O at 2.46 to 2.51 Å and 6 Zr at 2.59 to 2.75 Å. At a charge of +1, it has 2 O at 1.81 Å. At a charge of +7, it has 4 O at 1.57 to 1.82 Å, and 2 O atoms have moved 1.1 to 1.4 Å off their sites.", "Formation energy, not settled: 6.28 eV with the Fermi level in mid-gap (−3.04 eV at the valence-band top and 3.43 eV at the conduction-band bottom), under the conditions of growth that favour the defect most, with a chemical potential, counted from the element at 0 K, of −1.20 eV for Cl, in equilibrium with Cl₂ gas at 1000 K and 1 bar. Where the energy is below zero, the defect would form until it had moved the Fermi level.", "At a charge of 0 the defect can capture an electron from the conduction-band bottom, which frees 3.50 eV. Its luminescence isn't settled, since its levels aren't, so these numbers are only for information. The atoms then move, by 9.8 amu^½ Å in mass-weighted distance, and give 0.98 eV to phonons, so the emission peaks at 2.52 eV. Of that relaxation, 0.35 eV is the correction for the cell's size, mostly for the ions' polarisation beyond it. The motion and its forces are only those within the cell. By the forces that set off that motion, the phonons' mean energy is 69 meV, and so the Huang–Rhys factor is 14. That makes the band 0.62 eV wide at half its height in the cold, and 0.66 eV at 300 K. The two states' parabolas cross 1.6 eV up, which is the classical barrier to capture without light. Any error in HSE06's gap passes into these energies. This capture is at the level (0/−1), 2.20 eV above the valence-band top and 3.50 eV below the conduction-band bottom. That isn't among the levels above, since the state at a charge of 0 misses being stable by 0.28 eV where it comes nearest. In that state, with one unpaired electron and 59% of the atoms' spin on one O, it has 4 O at 2.14 to 2.59 Å and 3 Zr at 2.44 to 2.53 Å, and one O atom has moved 1.1 Å away from it.", "At a charge of +7, +5 and +4 at least one starting structure didn't settle, or rearranged the whole cell, and is left out. At a charge of +7 the correction for the cell's size is 3.9 eV. It takes the charge as a point, and hasn't been tested here at so high a charge, so what rests on that state is less sure than usual.", "These further numbers aren't settled. States at a charge of +5 and +4 aren't counted, since the whole cell rearranged. If they are counted, then by r²SCAN's own states, at +7, +6, +5, +4, +3, +2, +1, 0 and −1, the uncounted state at a charge of +5 misses being stable by 0.02 eV, and the uncounted state at a charge of +4 misses being stable by 0.53 eV.", "No functional gave this defect settled charges or levels, so there are none to compare.", "Across a series of dopants between the atoms in this crystal, r²SCAN, HSE06 and DD-RSH-CAM mostly agree on the trend of the levels that all three give as values. Among 11 dopants, 33 pairs of those levels have the same charges and lie at least 5% of the gap apart in some functional, and all three put 28 of these pairs in the same order. That leaves out any level that one of them doesn't settle, on which they may agree less. On whether a dopant can turn positive, negative, both or neither anywhere in the gap, they agree for 10 of the 11 whose stable charges all three give.", "The remaining notes are on the crystal's structure and ground state.", "The crystal lies 27 meV per atom above another structure of this formula, a measured one (COD 2300296) in space group P2_1/c."]}, "run_times": {"this_property": ["Our DFT code, r²SCAN single point (6 atoms, 150 k-points): 6 s on 4 vCPUs (Intel Xeon).", "Our DFT code, HSE06 single point with band energies (6 atoms, 72 k-points, bands at 4 k-points): 11 s on 16 vCPUs (AMD EPYC).", "Our DFT code, r²SCAN single point with band energies (6 atoms, 256 k-points, bands at 4 k-points): 9 s on 4 vCPUs (Intel Xeon).", "Our DFT code, r²SCAN DFPT Γ-point phonons, permittivity and Born charges with their ground state (6 atoms, 150 k-points, further k-points of its own for the field's response): 19 s on 4 vCPUs (AMD EPYC).", "pydefect, finite-size charge corrections, 40 runs: 1 to 4 s each on 4 vCPUs (AMD EPYC), summing to 88 s.", "Its runs, timed or not, include those on the perfect crystal, and any on an element, but not those behind its hull of competing phases."]}}